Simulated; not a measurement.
{"formula": "Ca2Ni2Cu", "space_group": "Immm", "property": "relaxed structure and formation energy", "method": {"name": "r²SCAN", "program": "dft", "known_error": "On alloys and other crystals with few anions or none in our tests, it missed measured formation enthalpies by 0.05 eV per atom and volumes by 1.5% on average. Its competing phases and elements may have used any of our builds. Put on one zero, their energies agreed within 0.13 meV per atom in nine of ten, but about one magnetic run in fifty ended in another state."}, "notes": ["A learned potential took the relaxation's first steps, and DFT finished it. No distortion of lower symmetry was looked for, except any that an order of spins or orbitals brings, so the crystal may be unstable against one.", "The hull is built from a list of measured and predicted phases of these elements, in the same method. Most of those were relaxed by a learned potential and then loosely by DFT, which in a few left the potential's cell as it was.", "In our tests the cohesive energies of 22 transition metals missed by 0.4 eV per atom on average, and a compound carries its elements' errors in proportion.", "The states at the Fermi level are averaged over about 0.1 eV.", "The formation energy is relative to fcc Ca, ferromagnetic fcc Ni and fcc Cu.", "Our list of phases has no other structure of this formula, so none was compared."], "values": {"formation_energy_eV_per_atom": -0.104, "energy_above_hull_meV_per_atom": 12, "cohesive_energy_eV_per_atom": 3.58, "band_gap_eV": 0.0, "states_at_fermi_level_per_eV_per_atom": 0.45, "unenhanced_sommerfeld_coefficient_mJ_per_K2_per_mol_of_atoms": 1.07, "density_g_per_cm3": 4.76, "volume_Å3_per_atom": 18.21, "magnetic_order": "none", "dimensions_of_bonding": 3, "is_polar": false, "nearest_neighbours_Å": {"Ni–Cu": 2.44, "Ca–Ni": 2.93}, "neighbours": {"Ca": "6 Ni (2 at 2.93 and 4 at 2.97 Å), 4 Cu (2 at 3.02 and 2 at 3.37 Å) and 5 Ca (1 at 3.37 and 4 at 3.41 Å)", "Ni": "2 Cu at 2.44 Å, 2 Ni at 2.50 and 2.52 Å and 6 Ca (2 at 2.93 and 4 at 2.97 Å)", "Cu": "4 Ni at 2.44 Å and 8 Ca (4 at 3.02 and 4 at 3.37 Å) [icosahedron]"}, "lowest_mixture_of_other_formulas": [{"formula": "CaNi2", "space_group": "Fd-3m", "share_of_atoms": 0.6, "formation_energy_eV_per_atom": -0.121, "structure_is_from": "the Materials Project"}, {"formula": "CaCu", "space_group": "P2_1/m", "share_of_atoms": 0.4, "formation_energy_eV_per_atom": -0.108, "structure_is_from": "the Materials Project"}], "energy_above_that_mixture_meV_per_atom": 12}, "structure": {"cell": {"a": 4.189, "b": 5.021, "c": 8.66}, "sites": [["Ca", "4i", 0, 0, 0.3054], ["Ni", "4g", 0, 0.2505, 0], ["Cu", "2b", 0, 0.5, 0.5]], "relaxed_in": "r²SCAN", "before_relaxation": {"source": "a calculated one from the Alexandria database", "space_group": "Immm", "cell": {"a": 4.225, "b": 5.094, "c": 8.688}, "sites": [["Ca", "4i", 0, 0, 0.304], ["Ni", "4g", 0, 0.2555, 0], ["Cu", "2b", 0, 0.5, 0.5]]}}, "notes_on_the_results": {"notes": ["The relaxed crystal is itself among the listed phases, one from Alexandria.", "No lower state came from starting with parallel or opposed spins."]}, "run_times": {"relaxation_and_ground_state": ["The learned potential PET-OMat, first guess at the structure, which DFT may not use (5 atoms): 8 s on 4 vCPUs (AMD EPYC).", "r²SCAN single point, 10 runs: from 6 s (5 atoms, 120 k-points, spin-polarised) to 45 s (10 atoms, 216 k-points, spin-polarised, light settings) on 4 vCPUs, summing to 2.5 min.", "r²SCAN single point, 2 runs (5 atoms): 5 s (960 k-points) and 7 s (432 k-points, spin-polarised, light settings) on 16 vCPUs (AMD EPYC).", "r²SCAN relaxation (5 atoms, 480 k-points, 6 steps): 12 s on 4 vCPUs (Intel Xeon 6975P-C).", "r²SCAN single point with band energies (5 atoms, 576 k-points, bands at 369 k-points): 18 s on 4 vCPUs (AMD EPYC 9R45).", "Together these used 16 vCPU-minutes."]}}